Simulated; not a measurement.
{"formula": "K2LiAsBr6", "space_group": "R-3", "property": "effective masses", "method": {"name": "r²SCAN+rVV10 without spin–orbit coupling or phonons, as the bare bands' conductivity masses, averaged over each edge's carriers at 300 K", "program": "The DFT code and BoltzTraP2 26.3.1", "known_error": "In our tests against HSE06 with spin–orbit coupling, r²SCAN's mean masses were 8% off for the electrons of 12 semiconductors and 13% off for the holes of nine, which were mostly too light."}, "notes": ["A carrier's mass is the harmonic mean over directions.", "The distance to the next band is the least at one k-point, among the states within 0.1 eV of the edge.", "Coordinates of k are in the reciprocal axes of the conventional cell.", "The remaining notes are on the crystal's structure and ground state.", "The gap of a halide in r²SCAN+rVV10 is typically 25 to 35% too narrow, by our tests."], "structure": {"cell": {"a": 7.52, "c": 17.76}, "sites": [["K", "6c", 0, 0, 0.2483], ["Li", "3a", 0, 0, 0], ["As", "3b", 0, 0, 0.5], ["Br", "18f", 0.0074, 0.4365, 0.2508]], "relaxed_in": "r²SCAN+rVV10", "starting_structure": "a calculated one from the Alexandria database"}, "values": {"electron_mass_mₑ": 0.72, "electron_masses_by_direction_mₑ": {"in the ab plane": 0.88, "along c": 0.54}, "electron_density_of_states_mass_mₑ": 1.7, "effective_density_of_conduction_states_at_300_K_per_cm3": 5.5e+19, "conduction_bottom_at": "zone-boundary point k = (0.5, 0, 0.5)", "distance_to_the_next_conduction_band_eV": 0.59, "hole_mass_mₑ": 1.9, "hole_masses_by_direction_mₑ": {"in the ab plane": 2.2, "along c": 1.6}, "hole_density_of_states_mass_mₑ": 4.9, "effective_density_of_valence_states_at_300_K_per_cm3": 2.7e+20, "valence_top_at": "zone-boundary point k = (0, 0.5, 1)", "distance_to_the_next_valence_band_eV": 0.38}, "ground_state": {"method": "r²SCAN+rVV10", "program": "dft", "energy_above_hull_meV_per_atom": 30, "magnetic_order": "none"}, "notes_on_the_results": {"notes": ["The remaining notes are on the crystal's structure and ground state.", "The crystal's relaxation began in space group R3 with 10 atoms in the primitive cell, and ended within 0.03 Å of the higher symmetry of space group R-3."]}, "run_times": {"this_property": ["r²SCAN+rVV10 single point with band energies (10 atoms, 3×3×3 k-mesh, bands at 40 k-points): 30 s on 4 vCPUs (Intel Xeon).", "r²SCAN+rVV10 single point with band energies, 4 runs (10 atoms, 3×3×3 k-mesh): from 20 s (bands at 292 k-points) to 42 s (bands at 320 k-points) on 16 vCPUs, summing to 1.9 min.", "BoltzTraP2, band interpolation and Boltzmann transport (10 atoms, 6 bands, 561 irreducible k-points): 5 s on 4 vCPUs (AMD EPYC).", "Together these used 33 vCPU-minutes."]}}